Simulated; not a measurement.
{"formula": "La4N2Se2S", "space_group": "C2/m", "property": "Seebeck coefficient against doping and temperature", "of": {"carriers": "electrons"}, "method": {"name": "Boltzmann equation at a constant relaxation time, on HSE06's bands with spin–orbit coupling, as our own script fitted them to its levels and r²SCAN's", "program": "The DFT code and BoltzTraP2 26.3.1", "known_error": "In our only tests with gaps over 1 eV in r²SCAN, on three oxides and TiCoSb, whose gaps reach 2.2 eV, it fell short of all 14 measured coefficients, typically by a third."}, "notes": ["BoltzTraP2 interpolated the bands from 279 k-points that symmetry leaves distinct, and misses further points near the edges by about 1 meV.", "Each mass is that of one parabolic band with as many electrons and the same conductivity or Seebeck coefficient.", "While one sign of carrier conducts, the coefficient depends on how the relaxation time changes with energy, and not on its length. The second set of values has scattering in proportion to the density of states, which in doped crystals missed measurements by more, nearly always falling short, and sometimes had the wrong sign.", "The highest power factor is sought among the dopings of 10¹⁷ to 10²¹ per cm³ that give the coefficient the carriers' own sign, and leave the Fermi level within 0.5 eV of the gap.", "Doping only moves the Fermi level in the static crystal's bands, which is crude at 10²¹ per cm³. Phonon drag and polarons are left out, and whether the crystal can be so doped or so heated isn't calculated.", "The remaining notes are on the crystal's structure and ground state.", "The gap in r²SCAN is typically 20 to 30% too narrow, by our tests."], "caution": "Some of these results are doubtful; see the notes after them.", "structure": {"cell": {"a": 15.572, "b": 4.08, "c": 7.435, "beta": 109.98}, "sites": [["La", "4i", 0.2131, 0, 0.1705], ["La", "4i", 0.4632, 0, 0.2432], ["N", "4i", 0.3277, 0, 0.0183], ["Se", "4i", 0.1275, 0, 0.5377], ["S", "2a", 0, 0, 0]], "relaxed_in": "r²SCAN", "starting_structure": "a calculated one from the Alexandria database"}, "values": {"net_doping_per_cm3": [1e+18, 1e+19, 1e+20, 1e+21], "seebeck_coefficient_microvolt_per_K": {"300 K": [-563, -365, -170, -35], "600 K": [-630, -432, -235, -64], "900 K": [-668, -470, -272, -86]}, "seebeck_coefficient_with_scattering_by_density_of_states_microvolt_per_K": {"300 K": [-542, -345, -155, -28], "600 K": [-609, -411, -215, -71], "900 K": [-654, -456, -260, -101]}, "seebeck_coefficient_by_axis_microvolt_per_K": {"best conducting": {"300 K": [-567, -369, -174, -43], "600 K": [-638, -440, -243, -73], "900 K": [-678, -480, -282, -95]}, "second": {"300 K": [-555, -356, -159, 16], "600 K": [-602, -404, -204, 7], "900 K": [-624, -426, -225, -5]}, "third": {"300 K": [-522, -324, -132, -14], "600 K": [-586, -388, -192, -12], "900 K": [-616, -421, -223, -21]}}, "conductivity_over_relaxation_time_1e18_per_ohm_m_s": {"300 K": [0.033, 0.33, 3.2, 25], "600 K": [0.03, 0.3, 3.0, 24], "900 K": [0.028, 0.28, 2.7, 23]}, "conductivity_over_relaxation_time_by_axis_1e18_per_ohm_m_s": {"best conducting": {"300 K": [0.073, 0.73, 7.3, 66], "600 K": [0.071, 0.71, 7.0, 65], "900 K": [0.068, 0.68, 6.8, 63]}, "second": {"300 K": [0.023, 0.23, 2.2, 8.9], "600 K": [0.018, 0.18, 1.7, 7.7], "900 K": [0.014, 0.14, 1.4, 6.5]}, "third": {"300 K": [0.002, 0.02, 0.16, 0.66], "600 K": [0.0013, 0.013, 0.12, 0.55], "900 K": [0.00099, 0.0098, 0.091, 0.46]}}, "undoped_seebeck_coefficient_microvolt_per_K": {"900 K": -74}, "undoped_seebeck_coefficient_with_scattering_by_density_of_states_microvolt_per_K": {"900 K": 206}, "undoped_seebeck_coefficient_by_axis_microvolt_per_K": {"best conducting": {"900 K": -837}, "second": {"900 K": 971}, "third": {"900 K": 209}}, "undoped_conductivity_over_relaxation_time_1e18_per_ohm_m_s": {"900 K": 0.00034}, "undoped_conductivity_over_relaxation_time_by_axis_1e18_per_ohm_m_s": {"best conducting": {"900 K": 0.00049}, "second": {"900 K": 0.0003}, "third": {"900 K": 0.00021}}, "undoped_carriers_of_each_sign_per_cm3": {"900 K": 6300000000000000.0}, "fermi_level_above_the_conduction_band_bottom_eV": {"300 K": [-0.11, -0.05, 0.02, 0.22], "600 K": [-0.27, -0.15, -0.02, 0.21], "900 K": [-0.44, -0.26, -0.07, 0.21]}, "conductivity_mass_in_electron_masses": {"300 K": [0.86, 0.86, 0.88, 1.1], "600 K": [0.93, 0.94, 0.95, 1.2], "900 K": [1.0, 1.0, 1.0, 1.2]}, "seebeck_mass_in_electron_masses": {"300 K": [1.7, 1.7, 1.6, 1.2], "600 K": [1.4, 1.4, 1.4, 1.1], "900 K": [1.3, 1.3, 1.3, 1.0]}, "highest_power_factor_over_relaxation_time_1e10_W_per_m_K2_s": {"300 K": 9.3, "600 K": 18, "900 K": 26}, "doping_at_that_power_factor_per_cm3": {"300 K": 1e+20, "600 K": 2e+20, "900 K": 3e+20}, "seebeck_coefficient_at_that_power_factor_microvolt_per_K": {"300 K": -167, "600 K": -168, "900 K": -173}, "gap_of_these_bands_eV": 1.62}, "ground_state": {"method": "r²SCAN", "program": "dft", "energy_above_hull_meV_per_atom": 21, "magnetic_order": "none"}, "notes_on_the_results": {"notes": ["The bands are r²SCAN's, corrected by a fit to HSE06's own levels at 53 k-points. Near the edges the fit misses a point that is left out of it by about 3 meV, on average.", "The bands have a gap of 1.62 eV, against a gap of 1.17 eV in r²SCAN with spin–orbit coupling. HSE06 places f bands only roughly, so these results would be unreliable if the narrow f bands of La lay near a band edge, which this calculation doesn't tell.", "Within 0.3 eV of their bottom, the conduction bands have minima at Γ (one valley).", "The undoped values hang on the gap, and the coefficient above all on the assumption that electrons and holes have the same relaxation time. At 900 K the two sets disagree even in its sign, so the bands alone don't settle it. At 900 K they hold only for a perfect crystal, since a real one's defects can outnumber so few carriers. At 900 K the coefficient can be tens of μV/K off, since the sums count no state over 18 kT from the Fermi level. At 300 and 600 K the gap is too wide for the sums to give them.", "The values without an axis are for grains of all orientations side by side. In so low a symmetry the axes are the conductivity's principal ones, which are found anew at each doping and temperature. It can conduct under 5% as well along the third as it does at best, so the coefficient there is of little use."]}, "run_times": {"this_property": ["r²SCAN+SOC single point with band energies, 6 runs (9 atoms, 48 k-points): from 10 s (bands at 7 k-points) to 48 s (bands at 139 k-points) on 16 vCPUs, summing to 2.3 min.", "Gaussian-process model of a hybrid's correction to the bands, 3 runs: 1 to 2 s each on 4 vCPUs (AMD EPYC), summing to 4 s.", "HSE06+SOC single point with band energies, 2 runs (9 atoms, 16 k-points, light settings): 72 s (bands at 20 k-points) and 73 s (bands at 26 k-points) on 16 vCPUs (AMD EPYC).", "BoltzTraP2, band interpolation and Boltzmann transport (9 atoms, 6 bands, 279 irreducible k-points): 4 s on 4 vCPUs (AMD EPYC).", "BoltzTraP2, band interpolation and search for valleys (9 atoms, 6 bands, 279 irreducible k-points): 3 s on 4 vCPUs (AMD EPYC).", "Together these used 76 vCPU-minutes."]}}